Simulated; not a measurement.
{"formula": "CoNb2O6", "space_group": "Pbcn", "property": "relaxed structure and ground state", "method": {"name": "r²SCAN+D3", "program": "dft", "in_general": "The crystal is relaxed with density functional theory in a plane-wave PAW code, using r²SCAN+D3, with spin. That is r²SCAN, a meta-GGA functional, with the D3(BJ) correction for dispersion forces. DFT starts from a learned potential's guess (PET-MAD or PET-OMat) where that lies near the starting structure, and from the starting structure too where the guess goes far. A few collinear magnetic orders are tried wherever a moment survives, and the relaxation keeps the starting symmetry unless such an order lowers it. All this is at 0 K, for perfectly ordered crystals, without zero-point energy, spin–orbit coupling or a Hubbard U. D3 adds an attraction between pairs of atoms, whose strength goes by their elements and their numbers of neighbours. It is used with Becke–Johnson damping and without its three-body term. D4 has one, but its pair terms differ too, since they depend on charges and have other fitted numbers. In the binding between layers, chains or molecules, that difference outweighed the triples in about half of 38 crystals that we compared. For some elements the pairs' strength can change abruptly with the number of neighbours, which put steps of up to 75 meV per atom in the energies of their measured crystals as we scaled the cells. Such steps turned up with Cr, Mn, Fe, Co, Ni, Ge, Mo, Tc, Ru, Pd, In, Sn, W, Re, Tl and Pb, though seldom with some of them."}, "notes": ["The dispersion term of r²SCAN+D3 can change abruptly with an atom's number of neighbours. As we scaled measured crystals' cells, this put steps of up to 15 meV per atom in the energies of some with Co. We didn't check this crystal or its elements' references for such a step. One could make its cell and energy wrong."], "caution": "Some of these results are doubtful; see the notes after them.", "structure": {"cell": {"a": 14.093, "b": 5.712, "c": 5.026}, "sites": [["Co", "4c", 0, 0.1573, 0.25], ["Nb", "8d", 0.1595, 0.3182, 0.7455], ["O", "8d", 0.0785, 0.1179, 0.9084], ["O", "8d", 0.0949, 0.3938, 0.4213], ["O", "8d", 0.2445, 0.3773, 0.0743]], "relaxed_in": "r²SCAN+D3", "starting_structure": "a measured one from the Crystallography Open Database", "before_relaxation": {"space_group": "Pbcn", "cell": {"a": 14.148, "b": 5.712, "c": 5.045}, "sites": [["Co", "4c", 0, 0.1818, 0.25], ["Nb", "8d", 0.1616, 0.3242, 0.7445], ["O", "8d", 0.0753, 0.1153, 0.8884], ["O", "8d", 0.0952, 0.3966, 0.4329], ["O", "8d", 0.2477, 0.3762, 0.0693]]}}, "values": {"volume_Å3_per_atom": 11.24, "density_g_per_cm3": 5.59, "formation_energy_eV_per_atom": -2.552, "band_gap_eV": 1.45, "least_direct_gap_eV": 1.47, "magnetic_order": "ferromagnetic", "net_spin_moment_μB_per_formula_unit": 3.0, "largest_atomic_spin_moment_μB": 2.55}, "measured": ["Measured at an unlisted temperature: a = 14.148 Å, b = 5.712 Å and c = 5.045 Å (Weitzel, Zeitschrift für Kristallographie 144, 238, 1976; COD 8103680). The relaxed volume is 0.8% smaller. In the measured cell, the relaxed fractional coordinates put every atom within 0.14 Å of its measured place."], "notes_on_the_results": {"notes": ["Relaxed CoNb₂O₆: space group Pbcn, 36 atoms in the primitive cell, 11.24 Å³ per atom, 5.59 g/cm³", "Neighbours: Co has 6 O (2 at 2.05, 2 at 2.08 and 2 at 2.09 Å) [CoO₆ octahedron, angles 82 to 99°]. Nb has 6 O at 1.81 to 2.28 Å [NbO₆ octahedron, uneven bonds, angles 76 to 106°]. O1 has 1 Nb at 1.81 Å and 2 Co at 2.05 and 2.08 Å. O2 has 2 Nb at 1.92 and 2.08 Å and 1 Co at 2.09 Å. O3 has 3 Nb (1 at 1.95, 1 at 2.07 and 1 at 2.28 Å). The shortest Co–Co distance is 3.09 Å, Nb–Nb 3.26 Å and Co–Nb 3.48 Å.", "Formation energy: −2.552 eV per atom, from ferromagnetic fcc Co (space group Fm-3m; r²SCAN+D3 puts this form 24 meV per atom lower than hcp Co), bcc Nb (space group Im-3m) and O₂ molecules.", "Magnetism: undecided, since the lowest states are too close to rank with confidence. One has opposed spins and no net moment, and the results here are for another, which is ferromagnetic, with a net moment of 3.00 μB per formula unit (μ₀M = 0.346 T). The moments within atomic spheres, whose radii are about 0.4 of each atom's shortest bond and so grow with it, are Co 2.55, O1 0.06 μB.", "No state is clearly lower than this one, of those found from 12 collinear starts. On the structure relaxed from parallel spins, rougher runs with fewer k-points give the states these energies in meV per Co, by the share of Co–Co pairs that are opposed: none at 3.09 Å, all at 4.65 Å, all at 5.71 Å and half at 7.56 Å, −0.6; none at 3.09 Å, none at 4.65 Å, none at 5.71 Å and half at 7.56 Å, 0.0; none at 3.09 Å, none at 4.65 Å, none at 5.71 Å and all at 7.56 Å, 0.0; parallel, 0; all at 3.09 Å, all at 4.65 Å, none at 5.71 Å and none at 7.56 Å, +4.6. With the full k-points, and relaxed only where that promised a gain, the best other state lies 0.6 meV per Co lower. That is within these runs' error, and here parallel spins are shown. The gap depends on the order: in r²SCAN+D3 and on the same k-points, the other state, with opposed spins and no net moment, has a gap that is 0.08 eV wider. The list leaves out further states, from +0.9 up.", "Band gap (r²SCAN+D3): 1.45 eV, indirect, from Γ to a point near k = (0, 0.3, 0). Both edges belong to the minority spin. The least direct gap within one spin is 1.47 eV, at Γ. Here k is in the reciprocal axes of the conventional cell."]}, "run_times": {"this_calculation": ["The learned potential PET-OMat, first guess at the structure, which DFT may not use (36 atoms): 11 s on 4 vCPUs (Intel Xeon).", "r²SCAN+D3 single point, 8 runs (36 atoms): from 12 s (18 k-points, light settings) to 41 s (24 k-points, spin-polarised) on 4 vCPUs, summing to 3.6 min.", "r²SCAN+D3 single point, 12 runs (spin-polarised): from 9 s (36 atoms, 18 k-points, light settings) to 1.9 min (36 atoms, 96 k-points) on 16 vCPUs, summing to 7.0 min.", "r²SCAN+D3 relaxation (36 atoms, 24 k-points, spin-polarised, 7 steps): 30 s on 16 vCPUs (AMD EPYC).", "r²SCAN+D3 single point with band energies, 2 runs (36 atoms, 96 k-points, spin-polarised): 42 s (bands at 49 k-points) and 46 s (bands at 11 k-points) on 16 vCPUs.", "s-dftd3, D3 dispersion energies at several volumes (36 atoms): 1 s on 4 vCPUs (AMD EPYC).", "Together these used 2.6 vCPU-hours."]}}